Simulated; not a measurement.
{"formula": "Sr3P4", "space_group": "Fdd2", "property": "Bader charges", "method": {"name": "r²SCAN+rVV10, with Bader's analysis of the density", "program": "our DFT code", "known_error": "In our tests on over 100 crystals, our DFT code's and VASP's mean charges of an element differed by 0.01 e in the median, and by about 0.3 e at most, in perchlorates, where our DFT code's match a calculation with all the electrons."}, "notes": ["Sites are numbered by element in the order of the structure's list, and are given only where an element's atoms differ by 0.05 e or more.", "A Bader charge is not an oxidation state: in a salt it's usually smaller, and in an alloy it also counts how the atoms share the space.", "Our own script averages the atoms' charges, and gives any maximum of the density on a bond between two like atoms of a non-metal or metalloid to those atoms."], "caution": "The crystal's structure or ground state is in some doubt; see the notes after the results.", "values": {"mean_charges_e": {"Sr": 1.42, "P": -1.07}, "charges_of_unlike_sites_e": {"P1": -0.86, "P2": -1.27}, "mean_basin_volumes_Å3": {"Sr": 19.4, "P": 30.5}}, "structure": {"cell": {"a": 14.26, "b": 17.33, "c": 5.832}, "sites": [["Sr", "8a", 0, 0, 0], ["Sr", "16b", 0.0021, 0.1684, 0.5048], ["P", "16b", 0.0808, 0.4988, 1.0019], ["P", "16b", 0.0915, 0.1726, 0.9947]], "relaxed_in": "r²SCAN+rVV10", "starting_structure": "a measured one from the Crystallography Open Database"}, "ground_state": {"method": "r²SCAN+rVV10", "program": "our DFT code", "energy_above_hull_meV_per_atom": 0, "magnetic_order": "none"}, "notes_on_the_results": {"notes": ["The remaining notes are on the crystal's structure and ground state.", "At its size, the gap in r²SCAN+rVV10 is typically 20 to 40% too narrow, by our tests, and can be under half the real one."]}, "run_times": {"this_property": ["Our DFT code, r²SCAN+rVV10 single point with Bader charges (14 atoms, 160 k-points): 8 s on 16 vCPUs (AMD EPYC)."]}}